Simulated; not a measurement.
{"formula": "Ba4Sr2Au", "space_group": "C2/m", "property": "magnetic ground state among collinear orders", "method": {"name": "r²SCAN", "program": "dft", "known_error": "On metals with no moment on V to Ni or in an f shell in our tests, it told rightly whether a magnet has a net moment or is an antiferromagnet in 4 of 7, gave moments to 7 of 18 that have no magnetic order, and made weak magnets' moments several times too large. Its competing phases and elements may have used any of our builds. Put on one zero, their energies agreed within 0.13 meV per atom in nine of ten, but about one magnetic run in fifty ended in another state."}, "notes": ["The moments are spins alone, and a site's is that within a sphere whose radius is about 0.4 of its atom's shortest bond.", "A label such as Ba1 counts that element's sites, in the structure's order.", "The values with spin–orbit coupling rest on a further run, with no atom moved and the spins started along c. All the others leave it out.", "The polarisation is averaged over about 0.1 eV."], "caution": "Some of these results are doubtful; see the notes after them.", "values": {"magnetic_order": "ferromagnetic", "kind_of_order_is_decided_in_this_method": false, "net_moment_μB_per_formula_unit": 0.49, "magnetisation_T": 0.014, "site_moments_μB": {"Ba1": 0.09}, "spin_polarisation_at_fermi_level_percent": 13, "with_spin_orbit": {"net_spin_moment_μB_per_formula_unit": 0.36}, "without_it_on_the_same_k_points": {"net_spin_moment_μB_per_formula_unit": 0.43}}, "structure": {"cell": {"a": 17.053, "b": 4.671, "c": 10.304, "beta": 105.18}, "sites": [["Ba", "4i", 0.1474, 0, 0.535], ["Ba", "4i", 0.4739, 0, 0.1999], ["Sr", "4i", 0.1903, 0, 0.1261], ["Au", "2a", 0, 0, 0]], "relaxed_in": "r²SCAN", "starting_structure": "a calculated one from the Alexandria database"}, "ground_state": {"method": "r²SCAN", "program": "dft", "energy_above_hull_meV_per_atom": 0}, "notes_on_the_results": {"notes": ["By their coarse meshes of k-points, the list's energies can be several meV off.", "The magnetic order is undecided, since a rougher run with opposed spins, which are slight within the atomic spheres, ended near or below parallel spins and wasn't followed up. The values are for the lowest of the other states. DFT often gives a metal weak moments that the real one lacks, so this one's may not be real.", "This is the lowest state, but for one that is told of below, found from 13 collinear starts. The list's distances and energies, per magnetic atom, are from rougher runs with fewer k-points, on one structure close to the final one. One opposed order ends in a cell of another shape, which differs from this one by a strain of up to 9%, and lies 33 meV per magnetic atom above this state. That isn't a coupling of the spins. One rougher run, whose opposed spins are slight within the atomic spheres, ended 30 meV per magnetic atom below parallel spins, and isn't counted among the other states. The atoms that count as magnetic here are half of the Ba."]}}